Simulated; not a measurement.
{"formula": "TaNb3Ru4", "space_group": "P4/mmm", "property": "surface energy and work function", "of": {"face": "(0 0 1)", "terminations": ["half a plane of Ru, with Nb at 1.58 Å beneath it as cut", "half a plane of Ru, with Nb at 1.83 Å, Ru at 3.68 Å and Ta at 5.25 Å beneath it as cut"]}, "method": {"name": "r²SCAN on a slab", "program": "dft", "known_error": "In our r²SCAN tests, work functions were 0.2 eV too low on average and up to 0.7 (37 faces of 16 crystals), and five elements' mean surface energies within 21% of measurement; compounds' are untested."}, "notes": ["The surface stress is rough: in our test on one face of a metal, it went from 0.8 to 1.9 N/m with the mesh and the thickness.", "The cut leaves half of one plane on each side, and a face that ends in a whole plane can have very different values.", "The cut breaks 43.1 Nb–Ru (2.67 to 2.83 Å), 26.9 Ru–Ru (3.05 to 3.16 Å) and 10.8 Nb–Nb (3.41 Å) bonds per nm², for the two new faces together.", "The slab's two sides differ, so its energy and stress are their means, and any pair of numbers is in the order of the terminations.", "The slab is bare and stoichiometric. A learned potential (PET-OMat) chose its cut and starting positions, from which r²SCAN relaxed it, with its middle held. A reconstruction may have been missed, and no other thickness was tried.", "The values leave out spin–orbit coupling."], "values": {"mean_surface_energy_J_per_m2": 2.61, "work_function_eV": [3.86, 3.95], "mean_tensile_surface_stress_averaged_over_directions_N_per_m": 1.1, "outer_atoms_move_out_from_slab_middle_A": [{"Ru": -0.21}, {"Ru": -0.56}]}, "structure": {"cell": {"a": 3.047, "c": 13.658}, "sites": [["Ta", "1a", 0, 0, 0], ["Nb", "1b", 0, 0, 0.5], ["Nb", "2g", 0, 0, 0.25], ["Ru", "2h", 0.5, 0.5, 0.1151], ["Ru", "2h", 0.5, 0.5, 0.3842]], "relaxed_in": "r²SCAN", "starting_structure": "a calculated one from the Alexandria database", "slab": {"atoms": 16, "thickness_A": 13.7, "surface_cell": {"a": 4.31, "b": 4.31, "gamma": 90.0}}}, "ground_state": {"method": "r²SCAN", "program": "dft", "energy_above_hull_meV_per_atom": 61, "magnetic_order": "none"}, "notes_on_the_results": {"notes": ["Another cut of this face gives 2.78 J/m², as the mean of its two sides.", "Another cut of this face gives 2.63 J/m²."]}, "run_times": {"this_property": ["The learned potential PET-OMat, first guess at the structure, which DFT may not use (8 atoms): 12 s on 4 vCPUs (AMD EPYC).", "The learned potential PET-OMat, screening and relaxations of candidate slabs, 3 runs (at most 112 atoms): from 30 s (1 face) to 3.4 min (15 faces) on 16 vCPUs, summing to 4.6 min.", "r²SCAN relaxation in a fixed cell, 5 runs (cell with vacuum): from 37 s (16 atoms, 81 k-points, 6 steps) to 5.2 min (40 atoms, 24 k-points, 7 steps) on 16 vCPUs (AMD EPYC), summing to 14 min.", "r²SCAN relaxation in a fixed cell (8 atoms, 144 k-points, cell with vacuum, 5 steps): 65 s on 4 vCPUs (AMD EPYC).", "r²SCAN single point, 5 runs: from 10 s (16 atoms, 845 k-points) to 90 s (32 atoms, 72 k-points, cell with vacuum) on 16 vCPUs, summing to 5.5 min.", "r²SCAN single point, 5 runs: from 21 s (8 atoms, 1,620 k-points) to 48 s (16 atoms, 169 k-points, cell with vacuum) on 4 vCPUs (AMD EPYC), summing to 2.8 min.", "Together these used 6.8 vCPU-hours.", "These runs were for 6 cuts of its faces together."]}}